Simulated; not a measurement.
{"formula": "CaZn2P2", "space_group": "P-3m1", "property": "an insulator's quasiparticle gap, with spin–orbit coupling", "method": {"name": "G₀W₀ with spin–orbit coupling, starting from the crystal as relaxed in r²SCAN", "program": "dft", "run_in": "G₀W₀ with spin–orbit coupling", "as_run": ["G₀W₀ from r²SCAN, by the DFT code, on the structure that r²SCAN relaxed in the DFT code, with the screening's full dependence on frequency and without phonons. Each band edge is then moved as spin–orbit coupling moves it in r²SCAN."], "by_quantity": ["band gap, least direct gap: G₀W₀ from r²SCAN, plus r²SCAN's shift by spin–orbit coupling"], "in_general": "One step of many-body perturbation theory corrects the band edges, usually r²SCAN's. With elements beyond Ni, each then moves as spin–orbit coupling moves it in r²SCAN. Excitons and phonons are left out. On 23 heavy-atom crystals it missed measured gaps by 0.2 eV on average and 0.9 at worst, mostly too wide. Beyond those, CsF's was 0.8 too narrow. Copper's filled d levels make gaps about 1 eV too narrow, probably partly because our basis is incomplete. The DFT code calculates the quasiparticle levels, and r²SCAN's with and without the coupling. Our own scripts extrapolate the first in plane waves and k-points, interpolate them onto the crystal's denser bands, and add the coupling's effect.", "caveats": ["No parameter was fitted to measurement, but r²SCAN is G₀W₀'s usual start here because it came nearest to measured gaps in tests, which may have included this crystal."]}, "notes": ["G₀W₀ from r²SCAN, by the DFT code, on the structure that r²SCAN relaxed in the DFT code, with the screening's full dependence on frequency and without phonons. Each band edge is then moved as spin–orbit coupling moves it in r²SCAN."], "structure": {"cell": {"a": 4.013, "c": 6.812}, "sites": [["Ca", "1a", 0, 0, 0], ["Zn", "2d", "1/3", "2/3", 0.3668], ["P", "2d", "1/3", "2/3", 0.7367]], "relaxed_in": "r²SCAN", "starting_structure": "a measured one from the Crystallography Open Database"}, "values": {"band_gap_by_G₀W₀_plus_r²SCAN's_shift_by_spin–orbit_coupling_in_eV": 1.76, "least_direct_gap_by_G₀W₀_plus_r²SCAN's_shift_by_spin–orbit_coupling_in_eV": 2.03, "excess_of_the_least_direct_gap_over_the_band_gap_by_G₀W₀_plus_r²SCAN's_shift_by_spin–orbit_coupling_in_eV": 0.27}, "notes_on_the_results": {"notes": ["Band gap in G₀W₀, with spin–orbit coupling: 1.76 eV, indirect, from Γ to M. The least direct gap is 2.03 eV, at Γ. Without the coupling the band gap is 1.77 eV. The steps and the error that follow are of that gap.", "In r²SCAN, G₀W₀'s two edge states lie 1.12 eV apart. With bare exact exchange in place of r²SCAN's exchange and correlation they would lie 6.7 eV apart, so screening takes back 4.9 eV. The quasiparticles' weights Z are 0.77 at the top and 0.79 at the bottom.", "Convergence: 144 k-points, with the screening and the empty bands cut off at 100 eV, give an unconverged 1.69 eV. Extrapolating the mesh, from 72 and 144 points, changes that by +0.02 eV. Extrapolating the basis, by runs with harder PAW files and cutoffs of up to 400 eV on a coarser mesh, and by a remainder that is fitted to higher cutoffs in small cells, changes it by +0.06 eV. The numerical error is about ±0.06 eV, mostly from the basis."], "on_the_method": {"caveats": ["The numerical error is about ±0.06 eV, mostly from the basis."], "uncertainty_of_the_calculation": {"band gap": "0.06 eV"}}}, "run_times": {"this_calculation": ["G₀W₀@r²SCAN quasiparticle energies with their ground state, 5 runs (5 atoms): from 7 s (2×2×2 k-mesh, 238 bands, 100 eV screening cutoff) to 33 s (144 k-points, 238 bands, 100 eV screening cutoff) on 4 vCPUs (AMD EPYC), summing to 88 s.", "G₀W₀@r²SCAN quasiparticle energies with their ground state (5 atoms, 2×2×2 k-mesh, 1,756 bands, 400 eV screening cutoff): 14 s on 16 vCPUs (AMD EPYC).", "r²SCAN single point with band energies (5 atoms, 144 k-points, bands at 26 k-points): 2 s on 4 vCPUs (AMD EPYC 9R45).", "r²SCAN+SOC single point with band energies (5 atoms, 144 k-points, with a search for the band edges over many further k-points): 8 s on 4 vCPUs (Intel Xeon Platinum 8488C).", "Together these used 10 vCPU-minutes."]}}